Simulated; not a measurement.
{"film": "amorphous Ga–Zn oxide (Ga:Zn = 1:2)", "defect": "one H in an oxygen vacancy", "method": "Plane-wave PAW DFT in VASP 6.6.1, with the potentials In_d, Ga_d_GW, Zn, O and H, at 450 eV, in a periodic amorphous cell of about 72 metal atoms, made self-consistent at the one k-point (¼, ¼, ¼). Each run begins with a rough one in PBEsol, which in a charged cell gives a BRMIX warning, as it starts from neutral atoms. Every run is a single point at a structure that r²SCAN relaxed in our DFT code, in a cell that a learned potential had quenched. A defect's structure is a minimum from a search about one site. It needn't be the lowest there, nor its charge the stable one. The cell has one defect for about 100 O, and a uniform background cancels any charge. Its O are matched to the perfect film's by the least movement, which also names any vacant site, and a distance from the defect is from the nearest of that site and its H. r²SCAN and LAK are meta-GGAs, and HSE06 is a screened hybrid. A quadrupole coupling, as NMR sees it, is C_Q = eQV_zz/h, where V_zz is the largest principal value in size of the electric field gradient at the nucleus, with the atoms at rest and no spin. η is that tensor's asymmetry, from 0 to 1, and near 1 the sign of C_Q means little. Q is 2.85783 for ²H, −25.58 for ¹⁷O, 772 for ¹¹⁵In, 107 for ⁷¹Ga and 122 for ⁶⁷Zn, in mb (Pyykkö, Mol. Phys. 116, 1328, 2018), the last good to 8%. The cores are frozen, so their polarisation is left out. The atoms described are any H, any hydroxyl's O, the nearest metal to any H on metal and, where electrons are trapped, the nearby metal or pair of metals whose spheres gain most s electrons in r²SCAN. Beside an H, those must also match the metals that hold the electrons in our DFT code. If that leaves no O or no metal, the most changed one is added, which is that within 4 Å whose 1s level the defect moves most, up or down. In, Ga and Zn count as bonded to O within 2.65, 2.35 and 2.5 Å, and to H within 2.45, 2.2 and 2.25, and H to O within 1.3.", "film's_making": "The film is modelled by 7 cubic, periodic and stoichiometric cells of 156 atoms, with no surface and no hydrogen of their own. A learned potential cooled each from a melt, at 30 K/ps from 1,900 to 700 K, at no pressure. Most compositions were cooled more slowly, but those like this one then tend to crystallise. 1 more of this film's cells was dropped for beginning to crystallise. r²SCAN relaxed the cells to zero pressure, though a cube keeps a shear stress of about 1 GPa, and aged them: it put a vacancy (neutral, and +2) or a proton at each O, or a hydride beside each metal atom, relaxed, undid that and relaxed again, and kept any form that was over 0.04 eV lower with no O–O or metal–metal bond. A wider search can still find lower ones. A sputtered or ALD film isn't made so, and its structure may differ.", "known_errors": "Against PySCF's r²SCAN with all electrons in 11 small molecules, the gradients at In, Ga and Zn were on average 10 to 12% too small with the usual potentials, and 2 to 4% with semicore ones, which free the next s and p shells. With either they were about 4% too small at O, and 3% too large at H. In four cells of amorphous InGaZnO₄, semicore potentials raised In's by 10%, Ga's by 9% and Zn's by 4%. No value here is corrected for that. In five defects' cells with the usual potentials, a cutoff of 600 eV or four k-points moved an element's in r²SCAN by under 1% on average. No larger cell was tried, and no second code has repeated a film.", "lab_check": "Against seven measured couplings of Zn, Ga and O in crystalline oxides and hydroxides, r²SCAN's median miss was 20%, which misses our bar of 15%, LAK's 20% and HSE06's 18%. r²SCAN's were 20 to 26% too small at three Ga, 43% at the one Zn, and up to 17% too large at three O. With semicore potentials, which we tried afterwards, its median miss was 18%. We found none at In or H, or in a film.", "series": "Quadrupole couplings: single H atoms in oxygen vacancies in amorphous Ga–Zn oxide (Ga:Zn = 1:2)", "cell": {"name": "cell 2, site 131", "atoms_with_no_defect": "Ga24 Zn48 O84", "side_Å": 12.45, "film's_density_g/cm³": 5.14}, "charge": "+1", "hydrogen_is": "H on metal", "metals_about_the_vacant_site_in_the_perfect_film": "Ga2Zn", "atoms_within_4_Å_of_the_defect_or_described_below,_by_their_numbers_in_this_cell,_xyz_in_Å": "the vacant site: 0.19 0.05 0.00; H 155: 0.00 0.00 0.00; Ga 23: -1.18 0.67 0.94; Zn 37: -0.48 -1.46 -1.03; Zn 41: 0.82 0.87 -2.27; O 115: 2.50 1.36 -0.95; O 122: -2.05 1.97 0.06; O 110: -2.32 -0.68 1.50; O 130: 1.43 -2.28 -1.16; O 141: -2.31 -0.97 -1.43; O 84: -0.50 1.49 2.44; O 104: -0.71 -2.99 0.37; O 79: 2.87 -0.74 1.36; O 123: 0.12 -0.80 -3.02; Ga 2: 3.16 0.93 0.80; O 76: -0.48 2.35 -2.36; Zn 26: -1.47 -2.32 2.10; Zn 59: 0.85 2.87 2.22; O 81: 2.53 2.57 1.35; Ga 4: 1.06 -3.58 0.10; Zn 60: -1.14 3.54 -0.50; Zn 53: 2.04 -1.73 2.83; Zn 50: -3.71 -1.25 -0.15; O 94: 0.52 3.95 0.47; Ga 20: 2.28 3.43 -0.39", "about_this_form": ["The film doesn't go back once this defect is undone, so its changes include a lasting rearrangement."], "nuclei": [{"nucleus": "²H of atom 155", "is": "an H on metal", "neighbours_(and_how_many_O_each_metal_has)": "Ga at 1.65 Å (3 O), Zn at 1.85 Å (4 O); nearest O at 2.84 and 2.85 Å", "C_Q_MHz": {"r²SCAN": 0.056, "LAK": 0.058, "HSE06": 0.058}, "η": {"r²SCAN": 0.4, "LAK": 0.39, "HSE06": 0.4}}, {"nucleus": "¹⁷O of atom 76", "is": "the most changed O within 4 Å", "neighbours_(and_how_many_O_each_metal_has)": "Ga at 1.85 Å (4 O), Zn at 1.98 Å (4 O), Zn at 2.00 Å (4 O), Zn at 2.31 Å (4 O)", "from_the_defect_Å": 3.37, "in_the_perfect_film": "Ga at 1.81 Å (4 O), Zn at 1.92 Å (4 O), Zn at 1.92 Å (4 O)", "moved_from_there_Å": 0.33, "in_the_perfect_film_in_r²SCAN": {"C_Q_MHz": 5.16, "η": 0.17}, "C_Q_MHz": {"r²SCAN": 2.76, "LAK": 2.61, "HSE06": 2.88}, "η": {"r²SCAN": 0.16, "LAK": 0.18, "HSE06": 0.18}}, {"nucleus": "⁷¹Ga of atom 23", "is": "the nearest metal to an H on metal", "neighbours": "O at 1.79, 1.84 and 1.86 Å; H at 1.65 Å; nearest metal Zn at 2.98 Å", "from_the_defect_Å": 1.65, "in_the_perfect_film": "O at 1.79, 1.85, 1.85 and 1.86 Å; nearest metal Zn at 3.07 Å", "moved_from_there_Å": 0.07, "in_the_perfect_film_in_r²SCAN": {"C_Q_MHz": -11.7, "η": 0.26}, "C_Q_MHz": {"r²SCAN": -8.6, "LAK": -8.5, "HSE06": -9.2}, "η": {"r²SCAN": 0.86, "LAK": 0.88, "HSE06": 0.88}}], "other_atoms_within_4_Å": {"columns": "the atom (and its neighbours), its distance from the defect in Å, C_Q in MHz in the perfect film in r²SCAN, the same here in r²SCAN, LAK and HSE06, and η here in r²SCAN", "rows": ["Zn 37 (4 O and 1 H, was 5 O) 1.85 -15.7 22.7 23.1 -23.1 0.98", "Zn 41 (4 O) 2.50 17.5 20.9 21.4 21.3 0.27", "O 115 (Ga3Zn) 2.81 2.15 1.73 1.58 1.85 0.44", "O 122 (GaZn2) 2.84 4.66 5.42 5.06 5.60 0.33", "O 110 (GaZn3) 2.85 1.82 1.69 1.66 1.73 0.71", "O 130 (GaZn3) 2.88 3.74 3.56 3.33 3.68 0.14", "O 141 (GaZn2) 2.89 4.99 5.11 4.76 5.28 0.49", "O 84 (Ga2Zn2) 2.90 -2.75 -2.92 -2.75 -3.07 0.37", "O 104 (Ga2Zn2) 3.09 -1.78 1.54 1.39 1.67 0.80", "O 79 (GaZn2) 3.10 5.51 5.58 5.30 5.70 0.69", "O 123 (Zn4) 3.13 3.81 4.09 3.87 4.24 0.68", "Ga 2 (4 O) 3.19 26.5 -25.3 -25.3 -26.5 0.57", "Zn 26 (4 O) 3.45 -18.5 -17.6 -17.8 -18.3 0.51", "Zn 59 (4 O) 3.65 -22.0 28.7 29.3 29.2 0.55", "O 81 (Ga2Zn, was Ga2Zn2) 3.69 2.44 3.05 2.93 3.13 0.86", "Ga 4 (4 O) 3.73 13.1 11.4 11.5 12.1 0.24", "Zn 60 (4 O) 3.76 20.3 33.7 34.5 34.4 0.11", "Zn 53 (4 O) 3.82 8.9 -12.0 -12.2 -12.5 0.54", "Zn 50 (4 O) 3.92 26.8 27.1 27.4 27.7 0.80", "O 94 (GaZn3) 3.94 1.48 -0.95 -0.88 -0.98 0.31", "Ga 20 (5 O) 3.99 27.8 -30.9 -31.1 -32.2 0.91"]}, "run_times": ["r²SCAN ground state, with core levels and field gradients, in VASP, 2 runs (156 atoms): 499 to 522 s each on 16 vCPUs (AMD EPYC, Intel Xeon).", "LAK ground state, with core levels and field gradients, in VASP (156 atoms): 634 s on 16 vCPUs (AMD EPYC).", "HSE06 ground state, with core levels and field gradients, in VASP (156 atoms): 2,934 s on 16 vCPUs (Intel Xeon)."]}